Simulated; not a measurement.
{"formula": "NbI5Br", "space_group": "Cm", "property": "magnetic ground state among collinear orders", "method": {"name": "r²SCAN+rVV10", "program": "dft", "known_error": "On oxides and halides that come out as metals without a U in our tests, it told rightly whether a magnet has a net moment or is an antiferromagnet in 25 of 44, and gave moments to 32 of 38 that have no magnetic order. Its competing phases and elements may have used any of our builds. Put on one zero, their energies agreed within 0.13 meV per atom in nine of ten, but about one magnetic run in fifty ended in another state."}, "notes": ["The values leave out spin–orbit coupling."], "caution": "Some of these results are doubtful; see the notes after them.", "values": {"magnetic_order": "none", "kind_of_order_is_decided_in_this_method": true, "net_moment_μB_per_formula_unit": 0.0}, "structure": {"cell": {"a": 10.627, "b": 10.961, "c": 6.337, "beta": 122.93}, "sites": [["Nb", "2a", 0, 0, 0], ["I", "2a", 0.2706, 0, 0.9407], ["I", "2a", 0.3009, 0, 0.469], ["I", "2a", 0.7198, 0, 0.5913], ["I", "4b", 0.0365, 0.2396, 0.9678], ["Br", "2a", 0.9175, 0, 0.2884]], "relaxed_in": "r²SCAN+rVV10", "starting_structure": "a calculated one from the Alexandria database"}, "ground_state": {"method": "r²SCAN+rVV10", "program": "dft", "energy_above_hull_meV_per_atom": 118}, "notes_on_the_results": {"notes": ["No lower state came from starting with parallel spins. The first, coarse run had moments, which died in the relaxation.", "In our runs, under 1% of the halogen-rich crystals that began from a measured structure were metals without moments. So the real crystal may distort, split its valences or take moments, and have a gap, though HSE06 seldom opened one in such a metal's own structure."]}}